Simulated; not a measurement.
{"formula": "Ti3Pd4", "space_group": "I4/mmm", "property": "relaxed structure and formation energy", "method": {"name": "r²SCAN", "program": "dft", "known_error": "On alloys and other crystals with few anions or none in our tests, it missed measured formation enthalpies by 0.05 eV per atom and volumes by 1.5% on average. Its competing phases and elements may have used any of our builds. Put on one zero, their energies agreed within 0.13 meV per atom in nine of ten, but about one magnetic run in fifty ended in another state."}, "notes": ["A learned potential took the relaxation's first steps, and DFT finished it. No distortion of lower symmetry was looked for, except any that an order of spins or orbitals brings, so the crystal may be unstable against one.", "The hull is built from a list of measured and predicted phases of these elements, in the same method. Most of those were relaxed by a learned potential and then loosely by DFT, which in a few left the potential's cell as it was.", "In our tests the cohesive energies of 22 transition metals missed by 0.4 eV per atom on average, and a compound carries its elements' errors in proportion.", "The states at the Fermi level are averaged over about 0.1 eV.", "A label such as Ti1 counts that element's sites, in the structure's order.", "The formation energy is relative to ω-Ti (lower in r²SCAN than its usual form) and fcc Pd (ferromagnetic in r²SCAN, unlike the real metal; the moments lower that metal by about 10 meV per Pd atom)."], "structure": {"cell": {"a": 3.246, "c": 20.628}, "sites": [["Ti", "2a", 0, 0, 0], ["Ti", "4e", 0, 0, 0.2936], ["Pd", "4e", 0, 0, 0.1471], ["Pd", "4e", 0, 0, 0.4336]], "relaxed_in": "r²SCAN", "before_relaxation": {"source": "a calculated one from the Alexandria database", "space_group": "I4/mmm", "cell": {"a": 3.269, "c": 20.729}, "sites": [["Ti", "2a", 0, 0, 0], ["Ti", "4e", 0, 0, 0.2929], ["Pd", "4e", 0, 0, 0.1478], ["Pd", "4e", 0, 0, 0.4334]]}}, "values": {"formation_energy_eV_per_atom": -0.577, "energy_above_hull_meV_per_atom": 22, "cohesive_energy_eV_per_atom": 4.93, "band_gap_eV": 0.0, "states_at_fermi_level_per_eV_per_atom": 0.86, "unenhanced_sommerfeld_coefficient_mJ_per_K2_per_mol_of_atoms": 2.02, "density_g_per_cm3": 8.7, "volume_Å3_per_atom": 15.52, "magnetic_order": "none", "dimensions_of_bonding": 3, "is_polar": false, "nearest_neighbours_Å": {"Ti–Pd": 2.6}, "neighbours": {"Ti1": "10 Pd (8 at 2.67 and 2 at 3.03 Å) and 4 Ti at 3.25 Å", "Ti2": "6 Pd (4 at 2.60, 1 at 2.89 and 1 at 3.02 Å) and 8 Ti (4 at 2.92 and 4 at 3.25 Å)", "Pd1": "6 Ti (4 at 2.60, 1 at 3.02 and 1 at 3.03 Å) and 4 Pd at 2.83 Å", "Pd2": "5 Ti (4 at 2.67 and 1 at 2.89 Å) and 5 Pd (1 at 2.74 and 4 at 2.83 Å)"}, "lowest_mixture_of_other_formulas": [{"formula": "Ti2Pd3", "space_group": "Cmcm", "share_of_atoms": 0.893, "formation_energy_eV_per_atom": -0.616, "structure_is_from": "the Materials Project"}, {"formula": "Ti2Pd", "space_group": "I4/mmm", "share_of_atoms": 0.107, "formation_energy_eV_per_atom": -0.453, "structure_is_from": "the Materials Project"}], "energy_above_that_mixture_meV_per_atom": 22}, "notes_on_the_results": {"notes": ["Another structure of this formula, one built by analogy in space group R-3, lies 21 meV per atom above the crystal.", "No lower state came from starting with parallel or opposed spins."]}, "run_times": {"relaxation_and_ground_state": ["The learned potential PET-MAD, first guess at the structure, which DFT may not use (7 atoms): 13 s on 4 vCPUs (AMD EPYC).", "r²SCAN single point, 20 runs: from 6 s (7 atoms, 288 k-points, light settings) to 30 s (14 atoms, 144 k-points, spin-polarised, light settings) on 4 vCPUs (AMD EPYC), summing to 4.8 min.", "r²SCAN relaxation (7 atoms, 400 k-points, 5 steps): 21 s on 4 vCPUs (AMD EPYC).", "r²SCAN single point with band energies (7 atoms, 400 k-points, bands at 198 k-points): 20 s on 4 vCPUs (AMD EPYC).", "Together these used 23 vCPU-minutes."]}}